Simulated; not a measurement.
{"formula": "Sr3CrTi2O9", "space_group": "C2/m", "property": "electronic permittivity and Born charges", "method": {"name": "HSE06 perturbation theory, with the ions held, on the structure from r²SCAN+U (U = 1 eV on Cr and 1.4 eV on Ti), in its magnetic order and averaged over that order's domains", "program": "dft", "known_error": "In our tests of HSE06 on 15 magnetic insulators, beside four in which it gave no value or didn't finish, the electronic permittivity was typically 6% from the measured one, and no crystal's mean error was much over 10%, except in two compounds of Eu, whose values were 20 and 51% too high."}, "notes": ["The indices and the reflectance, at normal incidence, hold well below the gap and above the vibrations, and the polarisability is by Clausius and Mossotti's relation. A single permittivity is a mean over directions, and the single index and the reflectance follow from the mean electronic permittivity. The principal indices are listed lowest first, and the birefringence is their spread.", "Tensors have x along a and y in the plane of a and b, and a Born tensor is that of the atom at its site's listed position, with a row for each direction of the field. An element's sites are numbered in the structure's order.", "The structure's stability wasn't tested in HSE06.", "The remaining notes are on the crystal's structure and ground state.", "r²SCAN+U can choose the wrong magnetic order, or give one to a crystal that really has none.", "With a U, an order of the d orbitals can distort a crystal far more than it really does."], "caution": "Some of these results are doubtful; see the notes after them.", "values": {"electronic_permittivity": 5.49, "refractive_index": 2.34, "principal_refractive_indices": [2.272, 2.374, 2.384], "birefringence": 0.112, "reflectance_below_the_gap": 0.162, "electronic_polarisability_Å3_per_formula_unit": 25.1, "electronic_permittivity_tensor": [[5.31, 0, 0.22], [0, 5.68, 0], [0.22, 0, 5.49]], "born_charges_e": [{"site": "Sr1", "mean": 2.54, "tensor": [[2.52, 0, 0.16], [0, 2.45, 0], [-0.09, 0, 2.67]]}, {"site": "Sr2", "mean": 2.53, "tensor": [[2.53, 0, -0.07], [0, 2.58, 0], [0.05, 0, 2.47]]}, {"site": "Cr", "mean": 6.34, "tensor": [[5.59, 0, 0.91], [0, 7.26, 0], [0.91, 0, 6.18]]}, {"site": "Ti", "mean": 7.17, "tensor": [[7.03, 0, 0.19], [0, 7.22, 0], [0.21, 0, 7.27]]}, {"site": "O1", "mean": -3.19, "tensor": [[-4.3, 0, 1.59], [0, -2.02, 0], [1.72, 0, -3.26]]}, {"site": "O2", "mean": -3.22, "tensor": [[-2.54, 1.04, -1.01], [0.98, -3.77, 1.45], [-1.01, 1.56, -3.36]]}, {"site": "O3", "mean": -2.88, "tensor": [[-4.03, 0, 1.59], [0, -1.77, 0], [1.52, 0, -2.84]]}, {"site": "O4", "mean": -3.22, "tensor": [[-2.45, -1.08, -1.02], [-1.12, -4.05, -1.57], [-1.02, -1.52, -3.16]]}]}, "structure": {"cell": {"a": 9.539, "b": 5.468, "c": 6.722, "beta": 90.55}, "sites": [["Sr", "2a", 0, 0, 0], ["Sr", "4i", 0.3333, 0, 0.665], ["Cr", "2c", 0, 0, 0.5], ["Ti", "4i", 0.3323, 0, 0.1692], ["O", "2b", 0, 0.5, 0], ["O", "4e", 0.25, 0.25, 0], ["O", "4i", 0.1693, 0, 0.3355], ["O", "8j", 0.0796, 0.2449, 0.6638]], "relaxed_in": "r²SCAN+U (U = 1 eV on Cr and 1.4 eV on Ti)", "starting_structure": "a calculated one from the Alexandria database"}, "ground_state": {"method": "r²SCAN+U", "program": "dft", "energy_above_hull_meV_per_atom": 10, "magnetic_order": "antiferromagnetic"}, "notes_on_the_results": {"notes": ["Where the gap without exact exchange is narrow or closed, as it is here, HSE06's electronic permittivity can be far off.", "The remaining notes are on the crystal's structure and ground state.", "The crystal's relaxation began in space group P-3m1 with 15 atoms in the primitive cell, and didn't keep that symmetry.", "In our tests on oxides of tetravalent or pentavalent Cr, so narrow a gap in r²SCAN with a U was typically a quarter of HSE06's. So it may be several times too narrow, though the only one that we could set against measurement was too wide."]}, "run_times": {"this_property": ["HSE06 single point (30 atoms, 24 k-points, spin-polarised): 61 min on 16 vCPUs (AMD EPYC).", "HSE06 DFPT permittivity and Born charges with their ground state (30 atoms, 24 k-points, further k-points of its own for the field's response, spin-polarised): 68 min on 32 vCPUs (AMD EPYC).", "Together these used 53 vCPU-hours."]}}